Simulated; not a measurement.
{"formula": "CsGeI3", "space_group": "R3m", "property": "relaxed structure and ground state", "method": {"name": "rev-vdW-DF2", "program": "VASP 6.6.1", "in_general": "The crystal is relaxed with density functional theory in VASP, a plane-wave PAW code, using rev-vdW-DF2, a nonlocal van der Waals functional, with spin. DFT starts from a learned potential's guess (PET-MAD or PET-OMat) where that lies near the starting structure, and from the starting structure too where the guess goes far. A few collinear magnetic orders are tried wherever a moment survives, and the relaxation keeps the starting symmetry unless such an order lowers it. All this is at 0 K, for perfectly ordered crystals, without zero-point energy, spin–orbit coupling or a Hubbard U. VASP gives the energies, forces and stresses, and our own optimiser moves the atoms and the cell, with the stress corrected for the finite cutoff.", "caveats": ["Spin–orbit coupling, which is left out, may narrow this gap. In our tests on 207 iodides, pooled over methods from PBE and r²SCAN to hybrids and G₀W₀, it took 0.2 eV off the gap in the median, and up to 0.5."]}, "values": {"volume_Å3_per_atom": 42.24, "density_g_per_cm3": 4.61, "formation_energy_eV_per_atom": -0.86, "band_gap_eV": 0.79, "least_direct_gap_eV": 0.8, "magnetic_order": "none"}, "structure": {"cell": {"a": 8.35, "c": 10.493}, "sites": [["Cs", "3a", 0, 0, 0], ["Ge", "3a", 0, 0, 0.4693], ["I", "9b", 0.1672, 0.8328, 0.3355]], "relaxed_in": "rev-vdW-DF2", "starting_structure": "a measured one from the Crystallography Open Database", "before_relaxation": {"space_group": "R3m", "cell": {"a": 8.358, "c": 10.61}, "sites": [["Cs", "3a", 0, 0, 0], ["Ge", "3a", 0, 0, 0.4706], ["I", "9b", 0.1639, 0.8361, 0.3391]]}}, "measured": ["Measured at an unlisted temperature: a = 8.358 Å and c = 10.610 Å (Stoumpos et al., Journal of the American Chemical Society, 2015; COD 4123710). The relaxed volume is 1.3% smaller. In the measured cell, the relaxed fractional coordinates put every atom within 0.05 Å of its measured place."], "notes_on_the_results": {"notes": ["Relaxed CsGeI₃: space group R3m, 5 atoms in the primitive cell, 42.24 Å³ per atom, 4.61 g/cm³", "Neighbours: Cs has 12 I (6 at 4.17, 3 at 4.22 and 3 at 4.27 Å) [CsI₁₂ cuboctahedron]. Ge has 6 I (3 at 2.80 and 3 at 3.19 Å). I has 2 Ge at 2.80 and 3.19 Å (169° apart) and 4 Cs (2 at 4.17, 1 at 4.22 and 1 at 4.27 Å).", "DFT ends in this structure from a learned potential's guess, which lay near the starting structure.", "Formation energy: −0.860 eV per atom, from bcc Cs (space group Im-3m), Ge (space group Fd-3m) and solid I₂ (space group Cmce).", "Magnetism: no moments survive from a start with parallel spins.", "Band gap (rev-vdW-DF2): 0.79 eV, indirect, from the zone-boundary point k = (0, 0, 1.5) to a point near k = (0.02, 0.94, 0.5). At their nearest, the two edges' k-points lie 0.04 Å⁻¹ apart. The least direct gap is 0.80 eV, at the zone-boundary point k = (0, 0, 1.5). Spin–orbit coupling, which is left out, may narrow this gap. In our tests on 207 iodides, pooled over methods from PBE and r²SCAN to hybrids and G₀W₀, it took 0.2 eV off the gap in the median, and up to 0.5. Here k is in the reciprocal axes of the conventional cell."]}, "run_times": {"this_calculation": ["VASP, rev-vdW-DF2 single point (5 atoms, 3×3×3 k-mesh, spin-polarised, light settings): 19 s on 16 vCPUs (AMD EPYC).", "The learned potential PET-OMat, finite-difference Hessian to precondition DFT's relaxation, 4 runs (5 atoms): 9 to 10 s each on 4 vCPUs (AMD EPYC), summing to 37 s.", "VASP, rev-vdW-DF2 relaxation, 4 runs (5 atoms): from 27 s (32 k-points, 3 steps) to 4.0 min (108 k-points, 11 steps) on 16 vCPUs, summing to 7.5 min.", "VASP, rev-vdW-DF2 single point with band energies (5 atoms, 54 k-points, bands at 96 k-points): 38 s on 16 vCPUs (AMD EPYC).", "Together these used 2.3 vCPU-hours."]}}